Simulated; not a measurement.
{"formula": "Pd8Au2P", "space_group": "Immm", "property": "electric field gradients and quadrupole couplings", "method": {"name": "r²SCAN", "program": "dft", "known_error": "These runs use's own PAW data, which differ from the ground state's."}, "notes": ["The gradients are for atoms at rest. Vzz is the tensor's principal value of largest size. A coupling is the size of eQVzz/h, for the isotope's tabulated quadrupole moment Q (Stone, IAEA, INDC(NDS)-0833, 2021). A site's number counts its element's sites in the structure's order.", "Spin–orbit coupling is left out, which can move the gradients at and beside Au. In our tests it moved some heavy elements' by next to nothing, and Bi's in Bi₂Se₃ by over half."], "caution": "Some of these results are doubtful; see the notes after them.", "structure": {"cell": {"a": 4.578, "b": 5.654, "c": 13.239}, "sites": [["Pd", "4g", 0, 0.2449, 0], ["Pd", "4i", 0, 0, 0.187], ["Pd", "8l", 0, 0.245, 0.3718], ["Au", "4j", 0.5, 0, 0.3142], ["P", "2b", 0, 0.5, 0.5]], "relaxed_in": "r²SCAN", "starting_structure": "a calculated one from the Alexandria database"}, "values": {"sites": {"Pd1": {"Vzz_1e21_V_per_m2": null}, "Pd2": {"Vzz_1e21_V_per_m2": null}, "Pd3": {"Vzz_1e21_V_per_m2": null}, "Au": {"Vzz_1e21_V_per_m2": 1.44, "asymmetry": 0.76, "Vzz_axis": "along c", "isotope": "197Au", "quadrupole_coupling_size_MHz": 19.1, "highest_NQR_line_MHz": 10.4}, "P": {"Vzz_1e21_V_per_m2": 7.65, "asymmetry": 0.18}}}, "ground_state": {"method": "r²SCAN", "program": "dft", "energy_above_hull_meV_per_atom": 45, "magnetic_order": "none"}, "notes_on_the_results": {"notes": ["In 10²¹ V/m², Vzz comes out as −3.41 (asymmetry 0.65) at Pd1, +2.96 (asymmetry 0.58) at Pd2 and +7.91 (asymmetry 0.16) at Pd3. That isn't given as a value, since it's what is left of large parts that cancel, on which our codes have disagreed.", "At Au, a coarser mesh of k-points changes the gradient by 16%.", "By Löwdin's projections in the DFT code, Au's d orbitals hold 9.72 electrons, and dxy + dx²−y² − (dxz + dyz)/2 − dz² is −0.01, with z along the axis of Vzz. These counts move charge from anions to cations, so they compare only between sites with like neighbours, and to about 0.03 electron. A positive imbalance makes Vzz more positive, but uneven p orbitals, which aren't counted, often outweigh it.", "The gradient at Au is less sure than the known error says. Those of linear gold(I) were 11 to 38% too small, and those of square-planar gold(III) up to 1.9 mm/s off, most of all where the measured one is near zero.", "At P, a coarser mesh of k-points may change the gradient by up to a quarter, or by 0.04 × 10²¹ V/m² where it is small."]}, "run_times": {"this_property": ["r²SCAN single point with electric field gradients (11 atoms, 1,125 k-points): 4.2 min on 4 vCPUs (Intel Xeon).", "r²SCAN single point with electric field gradients on a coarser k-mesh as a check (11 atoms, 540 k-points): 60 s on 4 vCPUs (Intel Xeon).", "r²SCAN single point (11 atoms, 540 k-points): 94 s on 4 vCPUs (Intel Xeon).", "Together these used 27 vCPU-minutes."]}}